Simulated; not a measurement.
{"formula": "ZnInGaO4", "space_group": "R3m", "property": "point defect", "of": {"defect": "Ca on In's site"}, "method": {"name": "r²SCAN supercell at one k-point, searched from several starting structures in PBEsol, corrected for its size, and set against HSE06's band edges, with the energies of the states that are stable or nearly so from a larger supercell of 175 atoms", "program": "VASP 6.6.1, with our DFT code for the band edges and the permittivity, and pydefect 0.10.1 for the correction", "known_error": "Twenty-four acceptors' levels were 0.26 eV from measured ones on average, and mostly too deep, and localised holes were up to 0.8 eV too deep; formation energies were 0.5 eV off for Schottky and Frenkel pairs, nearly all in halides, and a like calculation of neutral oxygen vacancies was 0.8 eV off; those tests had no larger supercell, with which 21 acceptors' error fell from 0.22 to 0.16 eV."}, "notes": ["Charges from +1 to −1 were calculated, in a supercell of 63 atoms whose images lie 9.9 Å apart. There, at one mean-value k-point, away from Γ, VASP relaxed 16 defect structures with PBEsol, and then, with r²SCAN, the best at each charge that the defect held. A relaxation stops, often at its first step in the second functional, once it is predicted to gain under 4 meV more in the first or 8 meV in the second, and that gain is counted. One that runs out of steps may have up to 50 meV left. The size correction (after Kumagai and Oba) uses a static permittivity of 9.4 to 13.0 by axis.", "The remaining notes are on the crystal's structure and ground state.", "The gap of an oxide of Zn, Cd, In or tetravalent Sn in r²SCAN is often half the real one."], "caution": "Some of these results are doubtful; see the notes after them.", "values": {"host_band_gap_eV": 3.01, "stable_charges": [0, -1], "further_charges_may_be_stable": true, "transition_levels": [{"charges": "0/-1", "above_valence_band_eV": 0.65, "below_conduction_band_eV": 2.36, "kind": "hole localised at the defect"}], "formation_energy_with_fermi_level_at_valence_band_top_eV": {"+1": 2.48, "0": 2.05, "-1": 2.7}, "formation_energy_with_fermi_level_in_mid_gap_eV": 1.19, "growth_for_these_energies": {"favours_the_defect": "most", "chemical_potentials_from_elements_at_0_K_eV": {"Ca": -5.5, "In": -2.98}, "in_equilibrium_with": ["the phases into which the crystal would decompose, in its place", "O₂ gas at 1000 K and 1 bar", "solid In₂O₃ from the Materials Project", "solid CaIn₂O₄ (structure by analogy)"]}, "unpaired_electrons": {"0": 1, "-1": 0}}, "structure": {"cell": {"a": 3.311, "c": 25.764}, "sites": [["Zn", "3a", 0, 0, 0], ["In", "3a", 0, 0, 0.2157], ["Ga", "3a", 0, 0, 0.4316], ["O", "3a", 0, 0, 0.0977], ["O", "3a", 0, 0, 0.3553], ["O", "3a", 0, 0, 0.5074], ["O", "3a", 0, 0, 0.9235]], "relaxed_in": "r²SCAN", "starting_structure": "a calculated one from the Materials Project"}, "ground_state": {"method": "r²SCAN", "program": "our DFT code", "energy_above_hull_meV_per_atom": 22, "magnetic_order": "none"}, "notes_on_the_results": {"notes": ["Aligned by the mean electrostatic potential, HSE06's valence-band top lies 0.96 eV below r²SCAN's, and its conduction-band bottom 0.29 eV above r²SCAN's, whose gap is 1.76 eV with the supercell's settings. Unless it is said below, a deep level stays put while those edges move, so its depth changes by that edge's shift.", "With r²SCAN, VASP also relaxed the states that are stable or nearly so in a larger supercell, of 175 atoms whose images lie 12.8 Å apart, and corrected them likewise. That changed their energies by 0.00 eV at 0 with the hole trapped and −0.02 eV at −1. The results include those changes, while the structures, the relaxation that follows a capture and any other state's energy are the first cell's. Counting from the valence-band top, the first cell alone gave (0/−1) at 0.67 eV.", "At the level (0/−1) the hole is localised on and around one Zn (one with 4 O neighbours). Its energy is taken from the orbital that it empties, in the distorted cell with that orbital filled, since r²SCAN would spread it out, and moves with the valence-band top from r²SCAN to HSE06. It isn't known whether the defect can turn positive, since no starting structure put a second hole into the first one's distortion.", "At a charge of −1, it has 6 O at 2.32 Å, where In had 6 O at 2.19 Å. At a charge of 0 the defect has the localised hole. 29% of its orbital is on one Zn, with 51% in all on four O nearby. The Zn's 4 bonds to O, of 1.93 to 2.00 Å, shorten by between 0.00 and 0.04 Å.", "At a charge of +1 it or the atoms near it can rearrange, but the best such structure that was found misses being stable by 0.43 eV where it comes nearest: it has 7 O at 2.22 to 2.52 Å, where In had 6 O at 2.19 Å, and lies 0.4 Å off the site, and 2 O atoms have moved 1.0 Å off their sites, and two O have formed a bond of 1.53 Å.", "These energies put the crystal 22 meV per atom above its competing phases of other formulas, which is within the functional's error, so it is taken as level with them, which narrows the chemical potentials' range or fixes them.", "The following capture's numbers are only for information, and aren't settled, since the carrier is loosely trapped, and in GaN such a one's emission came out 0.8 eV too low. At a charge of 0 the defect can capture an electron from the conduction-band bottom, which frees 2.36 eV. The atoms then move, by 2.4 amu^½ Å in mass-weighted distance, and give 0.78 eV to phonons, so the emission peaks at 1.58 eV. Of that relaxation, 0.31 eV is the correction for the cell's size, mostly for the ions' polarisation beyond it. The motion and its forces are only those within the cell. By the forces that set off that motion, the phonons' mean energy is 55 meV, and so the Huang–Rhys factor is 14. That makes the band 0.49 eV wide at half its height in the cold, and 0.55 eV at 300 K. The two states' parabolas cross 0.81 eV up, which is the classical barrier to capture without light. Any error in HSE06's gap passes into these energies.", "By this method a hole also traps itself in the perfect crystal, by perhaps 0.25 eV, so no more than the rest of its depth binds it to the defect.", "O₂ is taken as no richer than at 1000 K and 1 bar, and all else is at 0 K. With the Fermi level less than 0.31 eV below the conduction-band bottom its energy is below zero, so it would form until it had pushed the Fermi level back.", "In GaN, two holes that spread as far over their neighbours as this one still came out about 0.2 eV too deep in the larger supercell. Only the nearest neighbours are listed, so longer bonds may be left out. HSE06 often makes so wide a gap too narrow, by a few tenths of an eV or, in the widest, by over 2 eV, so levels may lie further from one edge or both than is given, and one just inside the true gap may be missed. The edges' error also passes into the formation energies of charged states, and of those with a shallow or localised carrier.", "The functionals r²SCAN and DD-RSH-CAM agree that this defect can turn negative (an acceptor level), but not on whether it can also turn positive (a donor level): in r²SCAN it is stable at a charge of 0 and −1; in DD-RSH-CAM at +1, 0 and −1. A level counts here however deep it is, and needn't dope the crystal. Further charges may be stable in each. The defect has no settled list of charges in HSE06. The one level that can be compared is (0/−1): r²SCAN and DD-RSH-CAM put it 22% and 36% of the way up their gaps, and differ by 14% of the gap. Levels that aren't settled in HSE06 are left out of this comparison, and the functionals may differ more on those. These results aren't independent: each hybrid starts from r²SCAN's structures and spins and tries no other charge, and r²SCAN takes HSE06's band edges.", "Across a series of dopants on In's site in this crystal, r²SCAN, HSE06 and DD-RSH-CAM only partly agree on the trend of the levels that all three give as values. Among 10 dopants, 23 pairs of those levels have the same charges and lie at least 5% of the gap apart in some functional, and all three put 18 of these pairs in the same order. That leaves out any level that one of them doesn't settle, on which they may agree less. On whether a dopant can turn positive, negative, both or neither anywhere in the gap, they agree for 10 of the 11 whose stable charges all three give."]}, "run_times": {"this_property": ["Our DFT code, r²SCAN single point (7 atoms, 121 k-points): 4 s on 4 vCPUs (AMD EPYC).", "Our DFT code, HSE06 single point with band energies (7 atoms, 121 k-points, bands at 3 k-points): 31 s on 16 vCPUs (AMD EPYC).", "Our DFT code, r²SCAN single point with band energies (7 atoms, 432 k-points, bands at 4 k-points): 5 s on 4 vCPUs (AMD EPYC).", "Our DFT code, r²SCAN DFPT Γ-point phonons, permittivity and Born charges with their ground state (7 atoms, 256 k-points, further k-points of its own for the field's response): 15 s on 16 vCPUs (AMD EPYC).", "pydefect, finite-size charge corrections, 20 runs: 1 to 3 s each on 4 vCPUs, summing to 41 s.", "Its runs, timed or not, include those on the perfect crystal, and any on an element, but not those behind its hull of competing phases."]}}